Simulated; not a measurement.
{"formula": "LaNi2P2", "space_group": "I4/mmm", "property": "vacancy", "of": {"defect": "La vacancy", "charge": 0}, "method": {"name": "r²SCAN supercell, relaxed in a fixed cell", "program": "dft", "known_error": "In 25 pure metals the vacancy's energy was 0.3 eV from the measured one on average and up to 1.1 eV off; no alloy or metallic compound was checked, and of magnetic compounds only two oxides, whose O vacancies were 0.3 and 0.9 eV too high."}, "notes": ["It is in a supercell of 60 atoms that repeats every 10.5 Å.", "In the compound the chemical potential of La is at most its element's, and wherever it is lower, the vacancy costs less by as much."], "caution": "The crystal's structure or ground state is in some doubt; see the notes after the results.", "values": {"formation_energy_with_its_atom_put_in_its_element_eV": 4.42, "the_same_with_no_atom_moved_eV": 4.62, "element_as": "double hcp La (space group P6_3/mmc)", "change_of_net_moment_muB": 0.0}, "structure": {"cell": {"a": 3.902, "c": 10.529}, "sites": [["La", "2a", 0, 0, 0], ["Ni", "4d", 0, 0.5, 0.25], ["P", "4e", 0, 0, 0.3559]], "relaxed_in": "r²SCAN", "starting_structure": "a measured one from the Crystallography Open Database"}, "ground_state": {"method": "r²SCAN", "program": "dft", "energy_above_hull_meV_per_atom": 14, "magnetic_order": "none"}, "notes_on_the_results": {"notes": ["Relaxing moves the nearest atoms: 10 P by 0.05 to 0.19 Å outwards; 8 Ni by 0.10 Å outwards.", "A learned potential (PET-OMat) gave DFT its first guess, and found no other low minimum by pushing the atoms around this vacancy.", "The remaining notes are on the crystal's structure and ground state.", "Its cell's c ends 9% longer than in the measured structure from which it began, which is beyond the usual error."]}, "run_times": {"this_property": ["The learned potential PET-OMat, relaxations of a supercell with a vacancy (59 atoms, 1 defect position): 26 s on 16 vCPUs (Intel Xeon).", "r²SCAN relaxation in a fixed cell, 2 runs (16 k-points, 4 steps): 12 s (59 atoms) and 17 s (60 atoms) on 16 vCPUs.", "r²SCAN single point, 4 runs (59 atoms): from 16 s (16 k-points, spin-polarised) to 47 s (144 k-points) on 16 vCPUs, summing to 1.8 min.", "r²SCAN single point, 2 runs (5 atoms): 7 s (192 k-points) and 12 s (1,728 k-points) on 4 vCPUs (Intel Xeon).", "Together these used 44 vCPU-minutes.", "Its runs, timed or not, include those on the perfect crystal, but not any shared ones behind its element's energy."]}}